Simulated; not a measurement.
{"fragment": "(CH3)3CNH2", "formula": "C4H11N", "covered_by": "chd*, 3 in the cell, or 1.9 a nm²", "abbreviations": {"chd": "1,3-cyclohexadiene, C6H8"}, "face": "Ru(0001)", "about": "Part of a network of reactions for the thermal atomic layer deposition of Ru on itself. The slab was cut from the crystal at rev-vdW-DF2's lattice (a = 2.711, c = 4.276 Å), and is 6.4 Å thick, with its lowest 50% of atoms held. In rev-vdW-DF2's tests of this slab with Cl, CO and an adatom, a finer k-mesh than the energies' moved an energy of adsorption by up to 0.01 eV (0.5%), a wider cell (where the site was the same) by 0.01 eV (0.6%), and more held layers by 0.07 eV (3.3%), where the percentages are of those energies' mean size.", "method": "Plane-wave PAW DFT in our DFT code. rev-vdW-DF2 made the structures and vibrations, from starts that learned potentials proposed, and r²SCAN+rVV10, optB88-vdW and RPBE are single points on those structures. optB88-vdW is close kin to rev-vdW-DF2, so their agreement shows little. RPBE has no dispersion, so it binds large fragments too weakly, to the slab and to each other. A star marks what is adsorbed. Energies are electronic, with no zero-point energy unless they say so. PET-MAD ran with D3 dispersion. The slab is Ru100, with its lowest 50 atoms held, in a cell of 1.59 nm² by 25 Å, with a dipole correction. Its k-mesh is 2×2 shifted for structures and 3×3 shifted for energies, which are extrapolated from a Gaussian smearing of 0.2 eV. Each energy had a search for lower electronic states. rev-vdW-DF2's also tested for a magnet, and the other methods have spin only where it found one. In a bond or a structure the slab's atoms are marked (s) and the layer's (l), and z is from the slab's highest atom under the layer alone. Atoms count as bonded within 1.22 times the sum of their covalent radii plus 0.1 Å, and hollows of different stacking aren't told apart. Wavenumbers are with the slab held still, so by the reduced mass the stretch of a bond to one of its atoms is too low, by up to about half where that atom is much the lighter. The layer is held still too, so the stretch of a heavy atom's bond to one of its light atoms can be several times too low. The layer's copies are spectators, and whatever the equation names is added to them. Every structure has that same count, which stay whole on the slab but are arranged anew, and its energy is taken against the layer alone, as its own search arranged it, which needn't be the lowest way. What is added can squeeze the spectators into the rest of a small cell, which can cost more than on a wide face at this coverage. Only a metal atom that is added, bare or in a complex, may bond to spectators, and not if one of its ligands is their like. Any other bond to one counts as another species, and so as another step. Whether such a layer would form, or last at a process's temperature, isn't tested here.", "the_layer_alone_in_rev-vdW-DF2": {"copies_by_their_bonds": {"C to 1 Ru (×3); C to 2 Ru; H to 1 Ru": 3}}, "known_errors": ["Against 9 binding energies of H, O and small molecules on Ru, Rh and Ir, derived from measurements, the mean absolute error was 0.33 eV (29% of the mean size) in rev-vdW-DF2, 0.49 (43%) in r²SCAN+rVV10, 0.33 (29%) in optB88-vdW and 0.29 (25%) in RPBE. In rev-vdW-DF2, all of them were too strong. RPBE's error is mostly that of NH₃ and two alkanes, which it binds too weakly or not at all. In rev-vdW-DF2, 7 differences between them of over 0.2 eV (0.61 on average) were 25% off, and 100% had the right sign. So rev-vdW-DF2 missed our pass mark (0.2 eV and 25%, with differences under 50% off and 85% right in sign). Trends between faces are barely tested. No measured case had a halogen, a precursor or a large ligand, or was on Mo or a compound.", "That check is of clean faces. Among spectators only two values were checked, water's binding among O on Ru and CO's barrier to burning among O on Rh (with 0.44 of a layer, against the measured 0.5), and the mean absolute error was 0.18 eV (20% of the mean size) in rev-vdW-DF2, 0.33 (37%) in r²SCAN+rVV10, 0.18 (21%) in optB88-vdW and 0.27 (30%) in RPBE. These are too few for a pass.", "A lower arrangement may exist. A fragment that is no step's reactant has seldom had such a start.", "Of 161 random states and tops on covered faces, a search twice as long from another seed found one lower by over 0.1 eV for 29 (18%), by 1.12 eV at most, and only a higher one for 25. It found one for 1 of the 2 that had none.", "In 14 random cases with no spin in the narrower cells, VASP's r²SCAN+rVV10 gave the saddles' heights over their two ends within 0.008 eV of this program's on average (1.0% of their mean size), and 0.04 eV at worst."], "search": "The learned potential PET-MAD relaxed 73 starts, and then 32 changes to the lowest. Another learned potential relaxed the lowest again. DFT relaxed 4 of the proposed structures.", "reaction": "(CH3)3CNH2(g) → (CH3)3CNH2*", "its_energy_eV": {"covered": {"rev-vdW-DF2": -1.12, "r²SCAN+rVV10": -1.23, "optB88-vdW": -1.25, "RPBE": 0.2, "range": "1.45 eV, 153% of their mean size (0.13 eV without RPBE)", "signs": "differ, but only by RPBE's"}, "clean": {"rev-vdW-DF2": -1.44, "r²SCAN+rVV10": -1.65, "optB88-vdW": -1.48, "RPBE": -0.3}}, "rise_from_the_clean_face_eV": {"rev-vdW-DF2": 0.32, "r²SCAN+rVV10": 0.42, "optB88-vdW": 0.23, "RPBE": 0.5, "range": "0.27 eV, 73% of their mean size (0.19 eV without RPBE)", "signs": "agree"}, "in_rev-vdW-DF2": {"bonded": "N to 1 Ru", "bonded_on_the_clean_face": "N to 1 Ru", "bonds_to_the_slab_Å": {"N14–Ru(s)": [2.25]}, "own_bonds_Å": {"C1–C5": 1.52, "C5–C6": 1.54, "C5–C10": 1.52, "C5–N14": 1.5}, "bader_charge_e": 0.06, "bader_charges_e": {"C1": 0.01, "C5": 0.33, "C6": 0.02, "C10": 0.01, "N14": -0.97}, "work_function_eV": {"the_layer_alone": 3.68, "with_it": 3.36}, "wavenumbers_cm-1": "50 56 65 100 128 188 234 277 286 324 358 396 431 516 563 735 864 907 917 929 983 990 1056 1097 1175 1229 1294 1338 1342 1370 1397 1407 1411 1428 1445 1450 1544 2834 2866 2929 2951 2959 2994 2997 2999 3007 3248 3316", "to_the_nearest_spectators_Å": ["H4–H(l) 2.44", "H2–H(l) 2.50", "C10–H(l) 2.76"], "structure_Å": "C1 0.00 0.00 3.29; H2 0.53 0.21 2.34; H3 0.64 0.32 4.13; H4 -0.15 -1.09 3.35; C5 -1.33 0.74 3.33; C6 -2.08 0.41 4.63; H7 -2.26 -0.67 4.72; H8 -1.49 0.73 5.51; H9 -3.05 0.94 4.67; C10 -1.11 2.25 3.21; H11 -2.07 2.79 3.17; H12 -0.53 2.61 4.07; H13 -0.55 2.48 2.29; N14 -2.19 0.28 2.19; H15 -2.35 -0.74 2.28; H16 -3.12 0.71 2.26; Ru(s) -1.94 0.40 -0.05; H(l) 1.15 -2.97 2.48; H(l) 2.57 1.66 2.22; H(l) -0.65 4.86 2.48"}, "notes": ["Some of the clean face's values are from a cell of another width."], "run_times": ["a search for a fragment's layers with the learned potential PET-MAD (226 atoms): 4,389 s on 16 vCPUs (AMD EPYC).", "anneals by molecular dynamics, and relaxations with a learned potential, and not DFT (142 atoms): 111 s on one shared H100.", "relaxations with a learned potential, and not DFT, 2 runs (142 to 158 atoms): 1 to 2 s each on one shared H100.", "rev-vdW-DF2 relaxation of a slab in our DFT code, 8 runs (142 to 158 atoms): 220 to 834 s each on 16 vCPUs (AMD EPYC, Intel Xeon).", "rev-vdW-DF2 single point on a slab in our DFT code, with a search for lower electronic states, 3 runs (142 to 158 atoms): 130 to 1,079 s each on 16 vCPUs (AMD EPYC, Intel Xeon).", "a search for a fragment's poses with the learned potential PET-MAD (116 atoms): 797 s on 16 vCPUs (AMD EPYC).", "a search for a fragment's poses among spectators with the learned potential PET-MAD (158 atoms): 796 s on 16 vCPUs (AMD EPYC).", "r²SCAN+rVV10 single point on a slab in our DFT code, with a search for lower electronic states, 2 runs (142 to 158 atoms): 298 to 440 s each on 16 vCPUs (AMD EPYC).", "optB88-vdW single point on a slab in our DFT code, with a search for lower electronic states, 2 runs (142 to 158 atoms): 106 to 330 s each on 16 vCPUs (AMD EPYC, Intel Xeon).", "RPBE single point on a slab in our DFT code, with a search for lower electronic states, 2 runs (142 to 158 atoms): 69 to 87 s each on 16 vCPUs (AMD EPYC).", "rev-vdW-DF2 force constants of an adsorbate by finite differences in our DFT code, 3 runs (158 atoms): 1,207 to 1,591 s each on 16 vCPUs (AMD EPYC, Intel Xeon)."]}